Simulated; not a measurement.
{"formula": "Sc2Ni2Cu", "space_group": "Immm", "property": "orbital make-up of the electronic states", "method": {"name": "r²SCAN, with Löwdin's projections of the states", "program": "our DFT code", "known_error": "In our tests on 61 crystals, our DFT code and VASP agreed within 0.05 eV on a centre and 1 point on a share nine times in ten, but another choice of orbitals often changes a share by 10 to 60% of itself, and typically moves a centre by 0.1 eV, or by 0.3 for an early metal's d and 0.7 for a metal's p."}, "notes": ["Our DFT code projects the states on free atoms' orbitals, made orthogonal by Löwdin's method, and our own script averages over energy, so counts and shares are approximate.", "A shell's centre is the mean energy of the middle 80% of its filled states, over all its element's atoms, and its marks are the means around their 10% and 90% points. Its count includes its share of the bonds, so a formally empty shell has one too.", "Energies are from the Fermi level, and states are counted down to −12 eV, or −17 for Sc 3d. A shell may have gaps between its marks, so its centre is a mean and needn't be a level. Weight in a distant band can pull a mark far out, and the centre too.", "Densities of states are of both spins, and are converged to about 5%, except beside narrow peaks and in dips. Those at the Fermi level are averaged over about 0.1 eV, so beside a steep edge they take in its tail.", "The rest of the states lies in shells that aren't named, such as most elements' outer s, or in no orbital, as between the atoms. Most metals' empty p shells aren't projected on, so their neighbours' counts and shares take in part of that weight.", "The d shell of Sc is wide enough to take in part of the neighbours' states, so its weight in the filled states and at the Fermi level can be too high."], "values": {"filled_shells": {"Sc 3d": {"electrons_per_atom": 1.9, "centre_eV": -2.16, "lower_mark_eV": -4.1, "upper_mark_eV": -0.2}, "Ni 3d": {"electrons_per_atom": 8.9, "centre_eV": -2.12, "lower_mark_eV": -3.4, "upper_mark_eV": -1.1}, "Cu 3d": {"electrons_per_atom": 9.7, "centre_eV": -3.18, "lower_mark_eV": -3.9, "upper_mark_eV": -1.7}}, "states_at_the_fermi_level_per_eV_per_atom": 0.6, "mean_states_per_eV_per_atom_in_ranges_from_the_fermi_level": {"−1.5 to 0 eV": 0.87, "−0.3 to 0 eV": 0.68, "0 to 0.3 eV": 0.63, "0 to 1.5 eV": 0.84}, "shares_at_the_fermi_level_percent": {"Sc 3d": 50, "Ni 3d": 22, "Cu 3d": 3, "the rest": 25}, "states_at_the_fermi_level_per_eV_per_atom_of_its_element": {"Sc 3d": 0.75, "Ni 3d": 0.33, "Cu 3d": 0.1}}, "structure": {"cell": {"a": 3.999, "b": 5.115, "c": 7.441}, "sites": [["Sc", "4i", 0, 0, 0.2951], ["Ni", "4g", 0, 0.2708, 0], ["Cu", "2b", 0, 0.5, 0.5]], "relaxed_in": "r²SCAN", "starting_structure": "a calculated one from the Alexandria database"}, "ground_state": {"method": "r²SCAN", "program": "our DFT code", "energy_above_hull_meV_per_atom": 1, "magnetic_order": "none"}, "notes_on_the_results": {"notes": ["Within 1.5 eV of the Fermi level the density of states, per eV and atom and averaged over about 0.1 eV, is highest (2.10) at the lower end of that range. Within 1.5 eV of the Fermi level it is lowest (0.49) at −0.65 eV."]}, "run_times": {"this_property": ["Our DFT code, r²SCAN single point with density of states (5 atoms, 11×11×11 k-mesh, 21×21×21 k-mesh for the density of states): 32 s on 16 vCPUs (AMD EPYC)."]}}